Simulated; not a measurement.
{"series": "A molecule breaks one of a surface atom's bonds (the etchant: Cl₂; the proton's relay: none; the surface: Si(100)-(2×1), with one Cl on each dimer atom; the site: 1; the atom's end groups at first: Cl; the reacting element: Sn; the kind of bond: one to the solid; the earlier steps' gas: Cl₂)", "what_changes": "the number of earlier steps on that atom, and where an atom has unlike bonds the one that breaks", "about": "These values are gathered from the members' own records, and the series may have further members that aren't given here. A pair of members is compared in the methods that have both. The methods disagree on it if two put it in opposite orders, each by more than any stated margin, and it's otherwise too close to tell if one is within that margin. Signs are counted likewise. A percentage is null where the mean size is within the margin. Agreement between methods doesn't show that they're right.", "quantities": [{"quantity": "the adsorption energy, in eV", "methods_and_checks": [{"for": ["0, (*Si)₂(*SiCl)SnCl, bond to *Si (a back bond)"], "about": "Plane-wave PAW DFT on slabs in VASP 6.6.1, with no zero-point terms. A learned potential proposed the structures, r²SCAN+rVV10 converged them, and any other method is a single point on those. Where 17 saddles from the same search were set against experiments, mostly for small molecules on silicon and metals, r²SCAN+rVV10's energy from the gas was off by 0.38 eV on average (70% of their mean size), and too low in 16. Against seven measured activation energies of eliminations from silanes, halodisilanes and germanes in the gas, r²SCAN+rVV10 with zero-point terms was off by 0.18 eV on average (8%), and missed our mark on the changes between like reactions (0.28 eV off, or about 100% of their mean size). On those molecules ωB97M-V (7%) and CCSD(T) (5%) met our marks. The highest step of one atom's removal didn't predict the measured activation energies of eight whole etches of Si and SiO₂, and missed our mark. Three of those, all by halogens or their atoms, had a stage for which no path to a stable product was found, and the other five were off by 0.8 eV on average (about 80%). These checks, and any counts of repeated searches, are from calculations in our DFT code, another code. The quickest 26 of 28 steps that were searched afresh in both codes had the same sort of outcome, though in one a search found only a part of the path. Their r²SCAN+rVV10 barriers and other energies differed by a mean 0.018 eV (under 2%), and by at most 0.05 eV but for two reaction energies (0.13 and 0.28 eV), whose searches probably found different products. The other 2 weren't compared. RPBE has no dispersion term, so can put a state that dispersion binds, as it does a large adsorbed molecule, far too high. The methods' agreement is therefore also counted without it. A value “on a cluster” is a hybrid's on the slab, corrected to the named method on a cluster that is cut from it, and so isn't independent of that hybrid's."}, {"for": ["0, (*Si)₂(*SiCl)SnCl, bond to *SiCl (a dimer bond)", "1, (*Si)₂SnCl₂, bond to *Si (a back bond)"], "about": "Plane-wave PAW DFT on slabs in VASP 6.6.1, with no zero-point terms. A learned potential proposed the structures, r²SCAN+rVV10 converged them, and any other method is a single point on those. Where 17 saddles from the same search were set against experiments, mostly for small molecules on silicon and metals, r²SCAN+rVV10's energy from the gas was off by 0.38 eV on average (70% of their mean size), and too low in 16. Against seven measured activation energies of eliminations from silanes, halodisilanes and germanes in the gas, r²SCAN+rVV10 with zero-point terms was off by 0.18 eV on average (8%), and missed our mark on the changes between like reactions (0.28 eV off, or about 100% of their mean size). On those molecules ωB97M-V (7%) and CCSD(T) (5%) met our marks. The highest step of one atom's removal didn't predict the measured activation energies of eight whole etches of Si and SiO₂, and missed our mark. Three of those, all by halogens or their atoms, had a stage for which no path to a stable product was found, and the other five were off by 0.8 eV on average (about 80%). These checks, and any counts of repeated searches, are from calculations in our DFT code, another code. The quickest 26 of 28 steps that were searched afresh in both codes had the same sort of outcome, though in one a search found only a part of the path. Their r²SCAN+rVV10 barriers and other energies differed by a mean 0.018 eV (under 2%), and by at most 0.05 eV but for two reaction energies (0.13 and 0.28 eV), whose searches probably found different products. The other 2 weren't compared. RPBE has no dispersion term, so can put a state that dispersion binds, as it does a large adsorbed molecule, far too high. The methods' agreement is therefore also counted without it."}], "members": [{"member": "0, (*Si)₂(*SiCl)SnCl, bond to *Si (a back bond)", "note": "Its own record lists a doubt.", "r²SCAN+rVV10": -0.22, "HSE06-D3(BJ)": -0.2, "rev-vdW-DF2": -0.21, "RPBE": 0.09, "ωB97M-V on a cluster": -0.17}, {"member": "0, (*Si)₂(*SiCl)SnCl, bond to *SiCl (a dimer bond)", "note": "Its own record lists a doubt. One of its states has no gap, and so no true spin state.", "r²SCAN+rVV10": -0.25, "HSE06-D3(BJ)": -0.23, "rev-vdW-DF2": -0.25, "RPBE": 0.13}, {"member": "1, (*Si)₂SnCl₂, bond to *Si (a back bond)", "note": "Its own record lists a doubt. A search for the etchant's first reaction there has a record of its own. Its layer is crowded, and the value includes that strain or its relief. In the surface after the step Cl83 lies 2.0 Å under Sn49, where it may not get directly from the gas.", "r²SCAN+rVV10": -0.26, "HSE06-D3(BJ)": -0.24, "rev-vdW-DF2": -0.25, "RPBE": 0.1}], "agreement": {"margin": 0.03, "all methods but RPBE and ωB97M-V on a cluster": {"on_each_member's_sign": {"agree": 3, "disagree": 0}, "on_each_pair's_order": {"agree": 1, "disagree": 0, "too_close_to_tell": 2}}, "all methods": {"on_each_member's_sign": {"agree": 0, "disagree": 3}, "on_each_pair's_order": {"agree": 0, "disagree": 1, "too_close_to_tell": 2}}, "HSE06-D3(BJ) against r²SCAN+rVV10": {"on_each_member's_sign": {"agree": 3, "disagree": 0}, "on_each_pair's_order": {"agree": 1, "disagree": 0, "too_close_to_tell": 2}, "mean_difference": 0.02, "mean_absolute_difference_as_percent_of_the_mean_size": 8.2, "mean_absolute_difference_in_changes_between_members_as_percent_of_their_mean_size": null}, "rev-vdW-DF2 against r²SCAN+rVV10": {"on_each_member's_sign": {"agree": 3, "disagree": 0}, "on_each_pair's_order": {"agree": 1, "disagree": 0, "too_close_to_tell": 2}, "mean_difference": 0.00667, "mean_absolute_difference_as_percent_of_the_mean_size": 2.7, "mean_absolute_difference_in_changes_between_members_as_percent_of_their_mean_size": null}, "RPBE against r²SCAN+rVV10": {"on_each_member's_sign": {"agree": 0, "disagree": 3}, "on_each_pair's_order": {"agree": 0, "disagree": 0, "too_close_to_tell": 3}, "mean_difference": 0.35, "mean_absolute_difference_as_percent_of_the_mean_size": 143.8, "mean_absolute_difference_in_changes_between_members_as_percent_of_their_mean_size": null}}}, {"quantity": "the reaction energy, in eV", "methods_and_checks": [{"for": ["0, (*Si)₂(*SiCl)SnCl, bond to *Si (a back bond)"], "about": "Plane-wave PAW DFT on slabs in VASP 6.6.1, with no zero-point terms. A learned potential proposed the structures, r²SCAN+rVV10 converged them, and any other method is a single point on those. Where 17 saddles from the same search were set against experiments, mostly for small molecules on silicon and metals, r²SCAN+rVV10's energy from the gas was off by 0.38 eV on average (70% of their mean size), and too low in 16. Against seven measured activation energies of eliminations from silanes, halodisilanes and germanes in the gas, r²SCAN+rVV10 with zero-point terms was off by 0.18 eV on average (8%), and missed our mark on the changes between like reactions (0.28 eV off, or about 100% of their mean size). On those molecules ωB97M-V (7%) and CCSD(T) (5%) met our marks. The highest step of one atom's removal didn't predict the measured activation energies of eight whole etches of Si and SiO₂, and missed our mark. Three of those, all by halogens or their atoms, had a stage for which no path to a stable product was found, and the other five were off by 0.8 eV on average (about 80%). These checks, and any counts of repeated searches, are from calculations in our DFT code, another code. The quickest 26 of 28 steps that were searched afresh in both codes had the same sort of outcome, though in one a search found only a part of the path. Their r²SCAN+rVV10 barriers and other energies differed by a mean 0.018 eV (under 2%), and by at most 0.05 eV but for two reaction energies (0.13 and 0.28 eV), whose searches probably found different products. The other 2 weren't compared. RPBE has no dispersion term, so can put a state that dispersion binds, as it does a large adsorbed molecule, far too high. The methods' agreement is therefore also counted without it. A value “on a cluster” is a hybrid's on the slab, corrected to the named method on a cluster that is cut from it, and so isn't independent of that hybrid's."}, {"for": ["0, (*Si)₂(*SiCl)SnCl, bond to *SiCl (a dimer bond)", "1, (*Si)₂SnCl₂, bond to *Si (a back bond)"], "about": "Plane-wave PAW DFT on slabs in VASP 6.6.1, with no zero-point terms. A learned potential proposed the structures, r²SCAN+rVV10 converged them, and any other method is a single point on those. Where 17 saddles from the same search were set against experiments, mostly for small molecules on silicon and metals, r²SCAN+rVV10's energy from the gas was off by 0.38 eV on average (70% of their mean size), and too low in 16. Against seven measured activation energies of eliminations from silanes, halodisilanes and germanes in the gas, r²SCAN+rVV10 with zero-point terms was off by 0.18 eV on average (8%), and missed our mark on the changes between like reactions (0.28 eV off, or about 100% of their mean size). On those molecules ωB97M-V (7%) and CCSD(T) (5%) met our marks. The highest step of one atom's removal didn't predict the measured activation energies of eight whole etches of Si and SiO₂, and missed our mark. Three of those, all by halogens or their atoms, had a stage for which no path to a stable product was found, and the other five were off by 0.8 eV on average (about 80%). These checks, and any counts of repeated searches, are from calculations in our DFT code, another code. The quickest 26 of 28 steps that were searched afresh in both codes had the same sort of outcome, though in one a search found only a part of the path. Their r²SCAN+rVV10 barriers and other energies differed by a mean 0.018 eV (under 2%), and by at most 0.05 eV but for two reaction energies (0.13 and 0.28 eV), whose searches probably found different products. The other 2 weren't compared. RPBE has no dispersion term, so can put a state that dispersion binds, as it does a large adsorbed molecule, far too high. The methods' agreement is therefore also counted without it."}], "members": [{"member": "0, (*Si)₂(*SiCl)SnCl, bond to *Si (a back bond)", "note": "Its own record lists a doubt.", "r²SCAN+rVV10": -1.64, "HSE06-D3(BJ)": -1.45, "rev-vdW-DF2": -1.53, "RPBE": -0.29, "ωB97M-V on a cluster": -1.54}, {"member": "0, (*Si)₂(*SiCl)SnCl, bond to *SiCl (a dimer bond)", "note": "Its own record lists a doubt. One of its states has no gap, and so no true spin state. It's to the lowest product found. In the lowest product one of the etchant's atoms bridges two others.", "r²SCAN+rVV10": -2.03, "HSE06-D3(BJ)": -1.88, "rev-vdW-DF2": -1.89, "RPBE": -0.46}, {"member": "1, (*Si)₂SnCl₂, bond to *Si (a back bond)", "note": "Other bonds changed too, so its value isn't this step's. A search for the etchant's first reaction there has a record of its own. Its layer is crowded, and the value includes that strain or its relief. In the surface after the step Cl83 lies 2.0 Å under Sn49, where it may not get directly from the gas."}], "agreement": {"margin": 0.03, "all methods but RPBE and ωB97M-V on a cluster": {"on_each_member's_sign": {"agree": 2, "disagree": 0}, "on_each_pair's_order": {"agree": 1, "disagree": 0}}, "all methods": {"on_each_member's_sign": {"agree": 2, "disagree": 0}, "on_each_pair's_order": {"agree": 1, "disagree": 0}}, "HSE06-D3(BJ) against r²SCAN+rVV10": {"on_each_member's_sign": {"agree": 2, "disagree": 0}, "on_each_pair's_order": {"agree": 1, "disagree": 0}, "mean_difference": 0.17, "mean_absolute_difference_as_percent_of_the_mean_size": 9.3, "mean_absolute_difference_in_changes_between_members_as_percent_of_their_mean_size": 10.3}, "rev-vdW-DF2 against r²SCAN+rVV10": {"on_each_member's_sign": {"agree": 2, "disagree": 0}, "on_each_pair's_order": {"agree": 1, "disagree": 0}, "mean_difference": 0.125, "mean_absolute_difference_as_percent_of_the_mean_size": 6.8, "mean_absolute_difference_in_changes_between_members_as_percent_of_their_mean_size": 7.7}, "RPBE against r²SCAN+rVV10": {"on_each_member's_sign": {"agree": 2, "disagree": 0}, "on_each_pair's_order": {"agree": 1, "disagree": 0}, "mean_difference": 1.46, "mean_absolute_difference_as_percent_of_the_mean_size": 79.6, "mean_absolute_difference_in_changes_between_members_as_percent_of_their_mean_size": 56.4}}}]}